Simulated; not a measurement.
{"formula": "HfTiZn", "space_group": "P4/mmm", "property": "electric field gradients and quadrupole couplings", "method": {"name": "r²SCAN", "program": "dft", "known_error": "In our tests on 74 crystals, 83 quadrupole couplings of various elements lay typically 10% from the measured ones, and within 25% four times in five, though small ones can be far off."}, "notes": ["The gradients are for atoms at rest. Vzz is the tensor's principal value of largest size. A coupling is the size of eQVzz/h, for the isotope's tabulated quadrupole moment Q (Stone, IAEA, INDC(NDS)-0833, 2021). A site's number counts its element's sites in the structure's order.", "Spin–orbit coupling is left out, which can move the gradients at and beside Hf. In our tests it moved some heavy elements' by next to nothing, and Bi's in Bi₂Se₃ by over half."], "caution": "Some of these results are doubtful; see the notes after them.", "structure": {"cell": {"a": 3.151, "c": 10.768}, "sites": [["Hf", "2g", 0, 0, 0.3298], ["Ti", "2h", 0.5, 0.5, 0.1511], ["Zn", "1a", 0, 0, 0], ["Zn", "1d", 0.5, 0.5, 0.5]], "relaxed_in": "r²SCAN", "starting_structure": "a calculated one from the Open Quantum Materials Database"}, "values": {"sites": {"Hf": {"Vzz_1e21_V_per_m2": 4.17, "asymmetry": 0.0, "isotope": "177Hf", "quadrupole_coupling_size_MHz": 340, "highest_NQR_line_MHz": 72.8}, "Ti": {"Vzz_1e21_V_per_m2": 0.04}, "Zn1": {"Vzz_1e21_V_per_m2": -1.74, "asymmetry": 0.0, "Vzz_axis": "along c", "isotope": "67Zn", "quadrupole_coupling_size_MHz": 5.14, "highest_NQR_line_MHz": 1.54}, "Zn2": {"Vzz_1e21_V_per_m2": -1.34, "asymmetry": 0.0, "Vzz_axis": "along c", "isotope": "67Zn", "quadrupole_coupling_size_MHz": 3.94, "highest_NQR_line_MHz": 1.18}}}, "ground_state": {"method": "r²SCAN", "program": "dft", "energy_above_hull_meV_per_atom": 18, "magnetic_order": "none"}, "notes_on_the_results": {"notes": ["At Hf and Ti, a coarser mesh of k-points may change the gradient by up to a quarter, or by 0.04 × 10²¹ V/m² where it is small.", "At Ti the asymmetry comes out as 0.00, and 49Ti's coupling and highest NQR line as 0.215 and 0.046 MHz. Only Vzz is given as a value, and it shows only that the gradient is near zero, since in a metal so small a one may be mostly the k-mesh's noise.", "The remaining notes are on the crystal's structure and ground state.", "Another structure of this formula, one from OQMD in space group P4/nmm, lies 9 meV per atom below the crystal."]}, "run_times": {"this_property": ["r²SCAN single point with electric field gradients (6 atoms, 3,610 k-points): 16 s on 16 vCPUs (AMD EPYC).", "r²SCAN single point with electric field gradients (6 atoms, 1,734 k-points): 29 s on 4 vCPUs (AMD EPYC).", "Together these used 6.2 vCPU-minutes."]}}